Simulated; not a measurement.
{"formula": "Y2TiSnO7", "space_group": "Imma", "property": "electric field gradients and quadrupole couplings", "method": {"name": "r²SCAN", "program": "dft", "known_error": "In our tests on 74 crystals, 83 quadrupole couplings of various elements lay typically 10% from the measured ones, and within 25% four times in five, though small ones can be far off."}, "notes": ["The gradients are for atoms at rest. Vzz is the tensor's principal value of largest size. A coupling is the size of eQVzz/h, for the isotope's tabulated quadrupole moment Q (Stone, IAEA, INDC(NDS)-0833, 2021). A site's number counts its element's sites in the structure's order.", "Spin–orbit coupling is left out, which can move the gradients at and beside Sn. In our tests it moved some heavy elements' by next to nothing, and Bi's in Bi₂Se₃ by over half.", "The remaining notes are on the crystal's structure and ground state.", "In a wide-gap oxide of Ti, V, Nb, Ta, Mo or W, the gap in r²SCAN is typically 0 to 15% below the measured edge of absorption, by our tests."], "values": {"sites": {"Y1": {"Vzz_1e21_V_per_m2": -9.9, "asymmetry": 0.51}, "Y2": {"Vzz_1e21_V_per_m2": -12.7, "asymmetry": 0.55}, "Ti": {"Vzz_1e21_V_per_m2": 4.49, "asymmetry": 0.15, "Vzz_axis": "at 63° to its shortest bond (to O)", "isotope": "49Ti", "quadrupole_coupling_size_MHz": 26.8, "highest_NQR_line_MHz": 5.73}, "Sn": {"Vzz_1e21_V_per_m2": 9.5, "asymmetry": 0.08}, "O1": {"Vzz_1e21_V_per_m2": -0.28, "asymmetry": 0.04, "isotope": "17O", "quadrupole_coupling_size_MHz": 0.172, "highest_NQR_line_MHz": 0.051}, "O2": {"Vzz_1e21_V_per_m2": 1.47, "asymmetry": 0.57, "isotope": "17O", "quadrupole_coupling_size_MHz": 0.91, "highest_NQR_line_MHz": 0.258}, "O3": {"Vzz_1e21_V_per_m2": -5.04, "asymmetry": 0.28, "isotope": "17O", "quadrupole_coupling_size_MHz": 3.12, "highest_NQR_line_MHz": 0.923}, "O4": {"Vzz_1e21_V_per_m2": 4.14, "asymmetry": 0.53, "isotope": "17O", "quadrupole_coupling_size_MHz": 2.56, "highest_NQR_line_MHz": 0.733}}}, "structure": {"cell": {"a": 7.226, "b": 7.263, "c": 10.255}, "sites": [["Y", "4a", 0, 0, 0], ["Y", "4c", 0.25, 0.25, 0.25], ["Ti", "4b", 0, 0, 0.5], ["Sn", "4d", 0.25, 0.25, 0.75], ["O", "4e", 0, 0.25, 0.1265], ["O", "4e", 0, 0.25, 0.4303], ["O", "4e", 0, 0.25, 0.8435], ["O", "16j", 0.2039, 0.0354, 0.6246]], "relaxed_in": "r²SCAN", "starting_structure": "a calculated one from the Materials Project"}, "ground_state": {"method": "r²SCAN", "program": "dft", "energy_above_hull_meV_per_atom": 10, "magnetic_order": "none"}, "run_times": {"this_property": ["r²SCAN single point with electric field gradients (22 atoms, 5×5×5 k-mesh): 18 s on 4 vCPUs (AMD EPYC)."]}}